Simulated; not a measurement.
{"formula": "C13H14MnNO3", "space_group": "C2", "property": "refractive index and optical absorption", "method": {"name": "r²SCAN+rVV10 by independent particles, moved to HSE06's gap, without excitons, local fields, phonons or spin–orbit coupling", "program": "dft", "known_error": "In our tests on three crystals of molecules or rare-gas atoms the refractive index was 6 to 9% too high, partly because their relaxed cells are denser than the measured ones."}, "notes": ["The onsets rest on HSE06's gap, which is too narrow in such crystals, and leave out excitons, which lower a real edge and so take back much of that error, or reverse it. In our two tests, that gap lay 0.3 and 0.4 eV above the measured edge of absorption.", "The remaining notes are on the crystal's structure and ground state.", "In a crystal of molecules, the gap in r²SCAN+rVV10 was typically 35 to 45% narrower than by G₀W₀ in our tests."], "values": {"refractive_index_at_long_wavelengths": 1.77, "electronic_permittivity": 3.12, "refractive_index_at_589_nm": 1.8, "refractive_index_at_589_nm_by_polarisation": {"along b": 1.77, "at 8° from a": 1.77, "nearly perpendicular to the ab plane": 1.86}, "birefringence_at_long_wavelengths": 0.085, "birefringence_at_589_nm": 0.09, "abbe_number": 34, "onset_of_direct_absorption_at_1_per_μm_eV": 5.25, "onset_above_band_gap_eV": 0.19, "onset_of_direct_absorption_at_10_per_μm_eV": 5.5, "direct_absorption_at_589_nm_per_μm": 0, "efficiency_of_an_ideal_solar_cell_0.5_μm_thick_by_direct_absorption_percent": 0.0}, "structure": {"cell": {"a": 13.1, "b": 7.367, "c": 12.888, "beta": 111.41}, "sites": [["N", "4c", 0.1044, 0.0019, 0.3379], ["H", "4c", 0.0271, 0.5534, 0.1459], ["H", "4c", 0.0203, 0.3245, 0.3768], ["H", "4c", 0.0682, 0.7916, 0.5935], ["H", "4c", 0.0742, 0.2335, 0.239], ["H", "4c", 0.0957, 0.0349, 0.1755], ["H", "4c", 0.0942, 0.1301, 0.9095], ["H", "4c", 0.1131, 0.0573, 0.6819], ["H", "4c", 0.1105, 0.3296, 0.5187], ["H", "4c", 0.1624, 0.3602, 0.4108], ["H", "4c", 0.1694, 0.781, 0.2818], ["H", "4c", 0.1709, 0.7635, 0.4193], ["H", "4c", 0.1711, 0.4207, 0.8753], ["H", "4c", 0.2206, 0.1291, 0.8104], ["H", "4c", 0.2277, 0.5681, 0.7118], ["Mn", "4c", 0.1344, 0.7995, 0.8349], ["C", "4c", 0.0167, 0.7045, 0.2919], ["C", "4c", 0.0181, 0.5846, 0.801], ["C", "4c", 0.0555, 0.0885, 0.2298], ["C", "4c", 0.0671, 0.0681, 0.8274], ["C", "4c", 0.0671, 0.709, 0.6624], ["C", "4c", 0.1017, 0.2873, 0.435], ["C", "4c", 0.1222, 0.8068, 0.3349], ["C", "4c", 0.1215, 0.0855, 0.4371], ["C", "4c", 0.1231, 0.5148, 0.8127], ["C", "4c", 0.1297, 0.8132, 0.9686], ["C", "4c", 0.1412, 0.0649, 0.772], ["C", "4c", 0.1527, 0.5921, 0.7263], ["C", "4c", 0.2235, 0.3315, 0.1064], ["O", "4c", 0.1274, 0.8157, 0.0579], ["O", "4c", 0.1292, 0.3524, 0.0663], ["O", "4c", 0.1549, 0.0006, 0.5257]], "relaxed_in": "r²SCAN+rVV10", "starting_structure": "a measured one from the Crystallography Open Database"}, "ground_state": {"method": "r²SCAN+rVV10", "program": "dft", "energy_above_hull_meV_per_atom": 229, "magnetic_order": "none"}, "notes_on_the_results": {"notes": ["Every transition is moved up by 1.49 eV, which makes the least direct gap 5.09 eV, as in HSE06. The band gap in HSE06 is 5.07 eV, and without phonons nothing is absorbed between the two.", "The transition across r²SCAN+rVV10's least direct gap, at Γ, is forbidden or nearly so: its Kane energy 2|p|²/m is under 0.01 eV. The first transition at that point whose mean Kane energy is 1 eV or more lies 1.28 eV higher.", "Some polarisation reaches 1 per μm at 5.22 eV, and at 5.40 eV all of them do, a spread of 0.18 eV. The first polarisation lies at 10° from a and the last nearly perpendicular to the ab plane, 78° apart.", "Up to 12 eV, the mean ε₂, smoothed by 0.1 eV, has 5 peaks, of which the lowest in energy and the most prominent are 1.4 at 5.6 eV, 6.9 at 7.2 eV, 2.3 at 8.3 eV and 2.4 at 9.1 eV."]}, "run_times": {"this_property": ["HSE06 single point with band energies (64 atoms, 15 k-points, bands at 5 k-points): 57 s on 16 vCPUs (Intel Xeon).", "r²SCAN+rVV10 single point with independent-particle optics (64 atoms, 32 k-points, 260 bands, k·p interpolation between the k-points): 79 s on 16 vCPUs (Intel Xeon).", "r²SCAN+rVV10 single point with independent-particle optics (64 atoms, 32 k-points, 1 k-point for the optics, 104 empty bands): 77 s on 16 vCPUs (Intel Xeon).", "Together these used 57 vCPU-minutes."]}}